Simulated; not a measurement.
{"formula": "Zn2AuInS4", "space_group": "I-42m", "property": "band gap under pressure", "method": {"name": "r²SCAN, from cells of slightly less and more volume with the shape and atoms relaxed, at 0 K", "program": "dft", "known_error": "In our tests of r²SCAN on nine mostly stiff crystals without moments, the gap's dE/d ln V was on average 1.0 eV from the measured one and its dE/dP 7 meV per GPa, though a soft crystal's error per GPa can be many times that."}, "notes": ["The slopes leave out spin–orbit coupling, which can change them."], "caution": "Some of these results are doubtful; see the notes after them.", "structure": {"cell": {"a": 5.559, "c": 11.249}, "sites": [["Zn", "4d", 0, 0.5, 0.25], ["Au", "2a", 0, 0, 0], ["In", "2b", 0, 0, 0.5], ["S", "8i", 0.2479, 0.2479, 0.3644]], "relaxed_in": "r²SCAN", "starting_structure": "a calculated one from the Alexandria database"}, "values": {"gap_slope_with_pressure_meV_per_GPa": 41.7, "gap_slope_with_log_volume_eV": -3.07, "least_direct_gap_slope_with_log_volume_eV": -3.07, "hydrostatic_bulk_modulus_GPa": 73.7}, "ground_state": {"method": "r²SCAN", "program": "dft", "energy_above_hull_meV_per_atom": 85, "band_gap_eV": 0.96, "band_gap_with_spin_orbit_eV": 0.86, "magnetic_order": "none"}, "notes_on_the_results": {"notes": ["With 2% less and more volume (steps of 0.02 in ln V), and the shape and atoms relaxed, the pressure changes by +1.54 and −1.41 GPa, which is a bulk modulus of 73.7 GPa. Each 1% of volume changes a by 0.37% and c by 0.27%.", "The r²SCAN gap changes by +62 meV when squeezed and by −61 meV when stretched, so dE/d ln V is −3.07 eV and dE/dP is 41.7 meV per GPa.", "The gap stays direct, so the least direct gap has nearly the same slope.", "Its elastic constants didn't settle whether the structure is mechanically stable, and these results are for it with its symmetry kept.", "The remaining notes are on the crystal's structure and ground state.", "At its size, the gap in r²SCAN is typically 20 to 40% too narrow, by our tests, and can be under half the real one."]}, "run_times": {"this_property": ["r²SCAN relaxation in a fixed cell, 5 runs (8 atoms, 245 k-points): from 18 s (1 step) to 35 s (3 steps) on 4 vCPUs (Intel Xeon), summing to 2.2 min.", "r²SCAN single point with band energies, 3 runs (8 atoms, bands at 40 k-points): from 17 s (75 k-points) to 21 s (147 k-points) on 4 vCPUs (Intel Xeon), summing to 59 s.", "Together these used 13 vCPU-minutes."]}}